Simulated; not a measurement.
{"fragment": "AlBr2", "formula": "AlBr2", "face": "W(110)", "about": "Part of a network of reactions for the thermal atomic layer deposition of W on itself. The slab was cut from the crystal at rev-vdW-DF2's lattice (a = 3.172 Å), and is 6.7 Å thick, with its lowest 50% of atoms held. In rev-vdW-DF2's tests of this slab with Cl, CO and an adatom, a finer k-mesh than the energies' moved an energy of adsorption by up to 0.04 eV (2.1%), a wider cell (where the site was the same) by 0.010 eV (0.5%), and more held layers by 0.02 eV (0.8%), where the percentages are of those energies' mean size.", "method": "Plane-wave PAW DFT. rev-vdW-DF2 made the structures and vibrations, from starts that learned potentials proposed, and r²SCAN+rVV10, optB88-vdW and RPBE are single points on those structures. optB88-vdW is close kin to rev-vdW-DF2, so their agreement shows little, and RPBE has no dispersion, so it binds large fragments too weakly. A star marks what is adsorbed. Each fragment is alone in its cell on a clean face, where a film that grows is crowded and rough. Energies are electronic, with no zero-point energy unless they say so. The slab is W64, with its lowest 32 atoms held, in a cell of 1.14 nm² by 25 Å, with a dipole correction. Its k-mesh is 3×3 for structures and 3×3 for energies, which are extrapolated from a Gaussian smearing of 0.2 eV. Each energy had a search for lower electronic states. rev-vdW-DF2's also tested for a magnet, and the other methods have spin only where it found one. Free molecules and solids were relaxed in rev-vdW-DF2 too, in cells and meshes of their own, and each method has one cutoff for them and the slab. Atoms count as bonded within 1.22 times the sum of their covalent radii plus 0.1 Å, and hollows of different stacking aren't told apart. Wavenumbers are with the slab held still, so by the reduced mass the stretch of a bond to one of its atoms is too low, by up to about half where that atom is much the lighter.", "search": "The learned potential PET-MAD relaxed 112 starts, which were made by docking it at random sites. It then tried 64 changes to the lowest. Another learned potential relaxed 144 more starts. DFT relaxed 5 of the proposed structures.", "known_errors": ["Against 9 binding energies of H, O and small molecules on Ru, Rh and Ir, derived from measurements, the mean absolute error was 0.33 eV (29% of the mean size) in rev-vdW-DF2, 0.49 (43%) in r²SCAN+rVV10, 0.33 (29%) in optB88-vdW and 0.29 (25%) in RPBE. In rev-vdW-DF2, all of them were too strong. RPBE's error is mostly that of NH₃ and two alkanes, which it binds too weakly or not at all. In rev-vdW-DF2, 7 differences between them of over 0.2 eV (0.61 on average) were 25% off, and 100% had the right sign. So rev-vdW-DF2 missed our pass mark (0.2 eV and 25%, with differences under 50% off and 85% right in sign). Trends between faces are barely tested. No measured case had a halogen, a precursor or a large ligand, or was on Mo or a compound.", "In all 26 whole reactions that were checked against tabulated enthalpies (of metal halides, carbonyls and RuO₄), all four methods put the way from the gaseous precursor to the film too far uphill, by a mean 1.6 to 1.9 eV a molecule (47% to 57% of the mean size). Their spread doesn't show this error, and how it's shared among the steps is unknown.", "A random 75 early fragments were searched again, about three times as hard and from another seed. In rev-vdW-DF2 that found a state over 0.1 eV lower (3% of a mean formation energy) in 6 of them, by at most 0.8 eV. The larger ones among them had had about 50 to 65 starts on PET-MAD, where later ones have 112."], "first_starts_that_became_something_else_on_PET-MAD": {"AlBr* + Br*": 84, "Al* + 2 Br*": 19}, "formation_energy_eV": {"reaction": "Al(solid) + 2 HBr(g) → AlBr2* + H2(g)", "rev-vdW-DF2": -4.32, "r²SCAN+rVV10": -4.68, "optB88-vdW": -4.43, "RPBE": -3.5, "range": "1.18 eV, 28% of their mean size (0.36 eV without RPBE)", "signs": "agree"}, "in_rev-vdW-DF2": {"bonded": "Al to 3 W; Br to 3 W", "bonds_to_the_slab_Å": {"Al1–W(s)": [2.6, 2.69, 2.92], "Br3–W(s)": [2.66, 2.73, 2.79]}, "own_bonds_Å": {"Al1–Br2": 2.27}, "bader_charge_e": -0.03, "bader_charges_e": {"Al1": 1.23, "Br2": -0.76, "Br3": -0.51}, "work_function_eV": {"clean": 5.02, "with_it": 5.13}, "d_band_centre_of_the_bonded_atoms_when_clean_eV": 0.0, "largest_move_of_a_slab_atom_Å": 0.09, "wavenumbers_cm-1": "28 33 69 76 105 121 140 156 467", "poses_and_their_eV_above_it_on_the_structures_mesh": [["Al to 3 W; Br to 3 W", 0.0], ["Al to 3 W; Br to 1 W (×2)", 0.36]], "structure_Å": "Al1 0.00 0.00 2.14; Br2 0.05 -0.04 4.41; Br3 0.68 -3.03 2.15; W(s) -0.68 -1.94 0.06; W(s) -1.55 0.63 0.04; W(s) 1.27 0.68 -0.02; W(s) 0.31 -4.58 0.02; W(s) 2.16 -1.93 0.06"}, "doubts": ["Some of these results are doubtful; see the notes after them."], "notes_on_the_results": {"doubts": ["It is 0.36 eV higher in rev-vdW-DF2 in the lowest pose found with no bond past the usual limit.", "In DFT 3 of its 5 starts didn't stay whole, and the lowest of those became AlBr* + Br*, so this minimum may be a high and short-lived one, whose energy is no guide to how strongly the face binds it."]}, "run_times": ["a search for a fragment's poses with the learned potential PET-MAD (67 atoms): 296 s on 16 vCPUs (AMD EPYC).", "relaxations with a learned potential, and not DFT (67 atoms): 15 s on one shared H100.", "rev-vdW-DF2 relaxation of a slab, 6 runs (64 to 67 atoms): 78 to 462 s each on 16 vCPUs (AMD EPYC, Intel Xeon).", "rev-vdW-DF2 single point on a slab, with a search for lower electronic states, 3 runs (64 to 67 atoms): 122 to 322 s each on 16 vCPUs (AMD EPYC, Intel Xeon).", "r²SCAN+rVV10 single point on a slab, with a search for lower electronic states, 2 runs (64 to 67 atoms): 151 to 158 s each on 16 vCPUs (AMD EPYC).", "optB88-vdW single point on a slab, with a search for lower electronic states, 2 runs (64 to 67 atoms): 45 to 176 s each on 16 vCPUs (AMD EPYC, Intel Xeon).", "RPBE single point on a slab, with a search for lower electronic states, 2 runs (64 to 67 atoms): 29 to 40 s each on 16 vCPUs (AMD EPYC).", "rev-vdW-DF2 force constants of an adsorbate by finite differences in the DFT code (67 atoms): 939 s on 16 vCPUs (AMD EPYC)."]}